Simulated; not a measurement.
{"pair": "P–Cu", "atomic_numbers": [15, 29], "series": ["Short-range repulsion between P and another atom", "Short-range repulsion between Cu and another atom"], "about": "The energy of two neutral atoms as they're pushed together, over that of the separate atoms in the same method. It sets how an ion scatters and slows in plasma etching, sputtering and implantation. Each value is that of the lowest electronic state found with the nuclei at rest. A real collision can be too fast to stay in that state, and can eject electrons, and in a solid the neighbours change the last few eV.", "method": "All-electron calculations in PySCF, spin-unrestricted, with scalar relativity (spin-free X2C), Gaussian nuclei, density fitting and no spin–orbit coupling. The basis is Dyall's uncontracted all-electron triple-zeta one, to which we added even-tempered diffuse functions, and d and f functions in its gaps. It has no counterpoise correction. Of the functionals, r²SCAN is the main one, and only ωB97M-V has a term for dispersion.", "search": "At each distance r²SCAN searched the spins and the numbers of filled σ, π, δ and φ orbitals, in the like double-zeta basis, with real orbitals and the symmetry C2v. It moved one electron at a time, tried the neighbouring distances' configurations and orbitals, and tried opposite spins on the two atoms. The other methods ranked up to twelve of its configurations within 2 eV of its lowest, in that basis. Its own lowest few and each of theirs were then run in the triple-zeta basis, where each method gives its lowest. They all start from r²SCAN's orbitals, so they can miss a state that it puts higher or lacks, as where Hartree–Fock would part the two spins further, or slide into another of the same symmetry. No solution's stability was tested, so one may be a saddle point, and too high. For each free atom, up to eight within 2 eV were run in every method. A d-block atom was also run from every high-spin filling of its s and d orbitals, and of their hybrids. Under about 100 eV, Hartree–Fock then made a like search of its own for the pair, and gives the lower of its two results. MP2 and CCSD(T) weren't run on that search's states.", "correlated_methods": "CCSD(T) is unrestricted MP2 in the triple-zeta basis, plus the difference between CCSD(T) and MP2 in the double-zeta one, without its highest empty orbitals. For the pair it's the lowest over the configurations that are lowest in r²SCAN, ωB97M-V or MP2. A run with an amplitude over 0.6 has broken down, and isn't counted, for the pair or for an atom. CCSD(T) also needs the same Hartree–Fock determinant in both bases. So under 100 eV it isn't given where a jump in the difference between their MP2 correlation energies suggests otherwise, as at about 0.2% of points. MP2 and CCSD(T) correlate the outer 32 of the 44 electrons, and are given only at distances where a gap still lies between those and the rest. In MP2 tests of four heavy pairs that freeze shallow shells, that raised the repulsion by up to 4% at 20 to 110 eV, and by up to 16% at a few eV.", "formulas": "ZBL, Kr–C and Molière aren't calculations of this pair. They're the general screened Coulomb formulas that simulators of sputtering and implantation use, with the last two on Firsov's screening length, as in SDTrimSP's manual (Mutzke et al., report IPP 2019-02).", "numerical_checks": "A sample of 89 pairs was searched again, about twice as widely. Atoms with open d shells are the hardest to search, and there is one such atom in 39 of those pairs, and two in 14. Of the sample's 1845 distances, the second search was over 0.05 eV lower at 5 (at worst by 0.08 eV, for Mg–La at 2.2 Å, or 4% of its energy of 2.11 eV), and the first at 4 (at worst by 0.12 eV, for Br–Zr at 2 Å, or 7.1% of its energy of -1.67 eV). At 24 test geometries of 12 pairs, a much finer grid, exact integrals on the same density, and dropping fewer nearly dependent functions each moved r²SCAN's repulsion by at most 0.004 eV, and at most 0.7%.", "lab_check": "This sort of pair hasn't been checked against measurements, which we have only for pairs of noble gases. Pairs of noble gases missed our check against 26 curves of 14 pairs, which were fitted to the scattering of fast beams between 1954 and 1974, and mostly come from one review (Leonas, Sov. Phys. Usp. 15, 266 (1973)). At the middles of those curves, from 0.4 to 78 eV, r²SCAN's closest approach is off by a mean 5.4% (the mark was 5%, the signed mean is +3.7% and the worst 13%), CCSD(T)'s by 5.4% and the ZBL formula's by 9.7%. In its changes between pairs, of a mean 0.61 Å, r²SCAN is off by 21% (the mark was a third), with the right sign in 219 of the 222 over 0.1 Å.", "free_atoms_in_r²SCAN": {"P": {"spin": 3, "highest_filled_level_eV": -6.68}, "Cu": {"spin": 1, "highest_filled_level_eV": -4.91}}, "energies_eV": [{"distance_Å": 0.2, "r²SCAN": 8291.4, "LDA": 8275.5, "PBE0": 8287.9, "ωB97M-V": 8292.0, "Hartree–Fock": 8294.1, "MP2": 8294.3, "CCSD(T)": 8292.5, "ZBL": 8183.9, "Kr–C": 8304.1, "Molière": 8032.3}, {"distance_Å": 0.25, "r²SCAN": 5197.4, "LDA": 5184.7, "PBE0": 5194.7, "ωB97M-V": 5197.8, "Hartree–Fock": 5200.1, "MP2": 5200.4, "CCSD(T)": 5198.5, "ZBL": 5092.4, "Kr–C": 5233.4, "Molière": 5148.1}, {"distance_Å": 0.3, "r²SCAN": 3395.9, "LDA": 3385.4, "PBE0": 3394.5, "ωB97M-V": 3397.1, "Hartree–Fock": 3399.9, "MP2": 3399.5, "CCSD(T)": 3398.0, "ZBL": 3350.6, "Kr–C": 3488.7, "Molière": 3520.8}, {"distance_Å": 0.35, "r²SCAN": 2288.3, "LDA": 2278.7, "PBE0": 2287.3, "ωB97M-V": 2289.2, "Hartree–Fock": 2294.4, "MP2": 2291.5, "CCSD(T)": 2290.6, "ZBL": 2297.5, "Kr–C": 2419.6, "Molière": 2520.8}, {"distance_Å": 0.4, "r²SCAN": 1585.1, "LDA": 1577.3, "PBE0": 1584.0, "ωB97M-V": 1585.7, "Hartree–Fock": 1588.1, "MP2": 1587.5, "CCSD(T)": 1586.4, "ZBL": 1627.1, "Kr–C": 1728.9, "Molière": 1865.7}, {"distance_Å": 0.45, "r²SCAN": 1134.4, "LDA": 1127.9, "PBE0": 1133.4, "ωB97M-V": 1135.0, "Hartree–Fock": 1136.3, "MP2": 1136.5, "CCSD(T)": 1135.3, "ZBL": 1182.7, "Kr–C": 1265.0, "Molière": 1415.0}, {"distance_Å": 0.5, "r²SCAN": 838.0, "LDA": 832.5, "PBE0": 837.2, "ωB97M-V": 838.5, "Hartree–Fock": 839.7, "MP2": 840.0, "CCSD(T)": 838.7, "ZBL": 878.3, "Kr–C": 943.7, "Molière": 1093.0}, {"distance_Å": 0.6, "r²SCAN": 485.2, "LDA": 481.1, "PBE0": 485.1, "ωB97M-V": 486.0, "Hartree–Fock": 487.7, "MP2": 487.8, "CCSD(T)": 486.5, "ZBL": 509.7, "Kr–C": 550.6, "Molière": 678.1}, {"distance_Å": 0.7, "r²SCAN": 274.9, "LDA": 271.5, "PBE0": 275.0, "ωB97M-V": 275.4, "Hartree–Fock": 277.5, "MP2": 275.8, "CCSD(T)": 275.5, "ZBL": 311.5, "Kr–C": 337.6, "Molière": 435.8}, {"distance_Å": 0.8, "r²SCAN": 155.8, "LDA": 153.6, "PBE0": 156.2, "ωB97M-V": 156.4, "Hartree–Fock": 157.8, "MP2": 156.8, "CCSD(T)": 156.3, "ZBL": 197.9, "Kr–C": 215.1, "Molière": 286.9}, {"distance_Å": 0.9, "r²SCAN": 91.45, "LDA": 89.79, "PBE0": 91.93, "ωB97M-V": 92.12, "Hartree–Fock": 93.31, "MP2": 92.36, "CCSD(T)": 92.01, "ZBL": 129.4, "Kr–C": 141.2, "Molière": 192.1}, {"distance_Å": 1.0, "r²SCAN": 55.68, "LDA": 54.28, "PBE0": 56.16, "ωB97M-V": 56.27, "Hartree–Fock": 57.69, "MP2": 56.48, "CCSD(T)": 56.24, "ZBL": 86.74, "Kr–C": 94.82, "Molière": 130.3}, {"distance_Å": 1.1, "r²SCAN": 34.62, "LDA": 33.23, "PBE0": 35.18, "ωB97M-V": 35.25, "Hartree–Fock": 37.04, "MP2": 35.34, "CCSD(T)": 35.25, "ZBL": 59.29, "Kr–C": 64.88, "Molière": 89.29}, {"distance_Å": 1.2, "r²SCAN": 21.29, "LDA": 20.02, "PBE0": 21.88, "ωB97M-V": 21.91, "Hartree–Fock": 24.41, "MP2": 21.86, "CCSD(T)": 21.98, "ZBL": 41.24, "Kr–C": 45.03, "Molière": 61.71}, {"distance_Å": 1.3, "r²SCAN": 12.64, "LDA": 11.46, "PBE0": 13.24, "ωB97M-V": 13.24, "Hartree–Fock": 16.17, "MP2": 13.04, "CCSD(T)": 13.39, "ZBL": 29.13, "Kr–C": 31.62, "Molière": 42.95}, {"distance_Å": 1.4, "r²SCAN": 6.912, "LDA": 5.814, "PBE0": 7.51, "ωB97M-V": 7.485, "Hartree–Fock": 10.56, "MP2": 7.243, "CCSD(T)": 7.682, "ZBL": 20.87, "Kr–C": 22.41, "Molière": 30.07}, {"distance_Å": 1.5, "r²SCAN": 3.118, "LDA": 2.106, "PBE0": 3.707, "ωB97M-V": 3.669, "Hartree–Fock": 6.759, "MP2": 3.425, "CCSD(T)": 3.883, "ZBL": 15.15, "Kr–C": 16.0, "Molière": 21.16}, {"distance_Å": 1.6, "r²SCAN": 0.653, "LDA": -0.277, "PBE0": 1.22, "ωB97M-V": 1.176, "Hartree–Fock": 4.176, "MP2": 0.981, "CCSD(T)": 1.405, "ZBL": 11.13, "Kr–C": 11.5, "Molière": 14.96}, {"distance_Å": 1.8, "r²SCAN": -1.819, "LDA": -2.607, "PBE0": -1.325, "ωB97M-V": -1.371, "Hartree–Fock": 1.269, "MP2": -1.395, "CCSD(T)": -1.12, "ZBL": 6.203, "Kr–C": 6.023, "Molière": 7.561}, {"distance_Å": 2.0, "r²SCAN": -2.536, "LDA": -3.217, "PBE0": -2.138, "ωB97M-V": -2.184, "Hartree–Fock": 0.046, "MP2": -2.046, "CCSD(T)": -1.919, "ZBL": 3.592, "Kr–C": 3.204, "Molière": 3.869}], "closest_approach": {"about": "The turning point of a head-on collision with that energy in the centre-of-mass frame, by interpolating each method's energies.", "values": [{"energy_eV": 1, "distance_Å": {"r²SCAN": 1.582, "LDA": 1.54, "PBE0": 1.612, "ωB97M-V": 1.609, "Hartree–Fock": 1.826, "MP2": 1.599, "CCSD(T)": 1.622, "ZBL": 2.517, "Kr–C": 2.378, "Molière": 2.413}, "formulas'_errors_in_%_of_r²SCAN's_distance": {"ZBL": 59.1, "Kr–C": 50.3, "Molière": 52.5}, "of_the_methods_but_Hartree–Fock": {"spread_in_%_of_r²SCAN's_distance": 5.2, "against_ZBL": "all stop the atoms closer together"}}, {"energy_eV": 3, "distance_Å": {"r²SCAN": 1.504, "LDA": 1.472, "PBE0": 1.524, "ωB97M-V": 1.523, "Hartree–Fock": 1.665, "MP2": 1.514, "CCSD(T)": 1.531, "ZBL": 2.069, "Kr–C": 2.021, "Molière": 2.077}, "formulas'_errors_in_%_of_r²SCAN's_distance": {"ZBL": 37.6, "Kr–C": 34.4, "Molière": 38.1}, "of_the_methods_but_Hartree–Fock": {"spread_in_%_of_r²SCAN's_distance": 3.9, "against_ZBL": "all stop the atoms closer together"}}, {"energy_eV": 10, "distance_Å": {"r²SCAN": 1.341, "LDA": 1.322, "PBE0": 1.351, "ωB97M-V": 1.351, "Hartree–Fock": 1.413, "MP2": 1.347, "CCSD(T)": 1.354, "ZBL": 1.636, "Kr–C": 1.643, "Molière": 1.718}, "formulas'_errors_in_%_of_r²SCAN's_distance": {"ZBL": 22.0, "Kr–C": 22.5, "Molière": 28.1}, "of_the_methods_but_Hartree–Fock": {"spread_in_%_of_r²SCAN's_distance": 2.4, "against_ZBL": "all stop the atoms closer together"}}, {"energy_eV": 30, "distance_Å": {"r²SCAN": 1.13, "LDA": 1.121, "PBE0": 1.134, "ωB97M-V": 1.134, "Hartree–Fock": 1.15, "MP2": 1.135, "CCSD(T)": 1.134, "ZBL": 1.291, "Kr–C": 1.315, "Molière": 1.401}, "formulas'_errors_in_%_of_r²SCAN's_distance": {"ZBL": 14.3, "Kr–C": 16.4, "Molière": 24.0}, "of_the_methods_but_Hartree–Fock": {"spread_in_%_of_r²SCAN's_distance": 1.2, "against_ZBL": "all stop the atoms closer together"}}, {"energy_eV": 100, "distance_Å": {"r²SCAN": 0.883, "LDA": 0.879, "PBE0": 0.884, "ωB97M-V": 0.884, "Hartree–Fock": 0.886, "MP2": 0.884, "CCSD(T)": 0.884, "ZBL": 0.964, "Kr–C": 0.986, "Molière": 1.07}, "formulas'_errors_in_%_of_r²SCAN's_distance": {"ZBL": 9.2, "Kr–C": 11.7, "Molière": 21.2}, "of_the_methods_but_Hartree–Fock": {"spread_in_%_of_r²SCAN's_distance": 0.6, "against_ZBL": "all stop the atoms closer together"}}, {"energy_eV": 300, "distance_Å": {"r²SCAN": 0.685, "LDA": 0.683, "PBE0": 0.685, "ωB97M-V": 0.685, "Hartree–Fock": 0.686, "MP2": 0.685, "CCSD(T)": 0.685, "ZBL": 0.708, "Kr–C": 0.725, "Molière": 0.789}, "formulas'_errors_in_%_of_r²SCAN's_distance": {"ZBL": 3.4, "Kr–C": 6.0, "Molière": 15.3}, "of_the_methods_but_Hartree–Fock": {"spread_in_%_of_r²SCAN's_distance": 0.4, "against_ZBL": "all stop the atoms closer together"}}, {"energy_eV": 1000, "distance_Å": {"r²SCAN": 0.4703, "LDA": 0.4693, "PBE0": 0.4702, "ωB97M-V": 0.4704, "Hartree–Fock": 0.4706, "MP2": 0.4706, "CCSD(T)": 0.4704, "ZBL": 0.4778, "Kr–C": 0.4899, "Molière": 0.518}, "formulas'_errors_in_%_of_r²SCAN's_distance": {"ZBL": 1.6, "Kr–C": 4.2, "Molière": 10.1}, "of_the_methods_but_Hartree–Fock": {"spread_in_%_of_r²SCAN's_distance": 0.3, "against_ZBL": "all stop the atoms closer together"}}, {"energy_eV": 3000, "distance_Å": {"r²SCAN": 0.3153, "LDA": 0.3149, "PBE0": 0.3153, "ωB97M-V": 0.3154, "Hartree–Fock": 0.3155, "MP2": 0.3155, "CCSD(T)": 0.3154, "ZBL": 0.3142, "Kr–C": 0.3201, "Molière": 0.3232}, "formulas'_errors_in_%_of_r²SCAN's_distance": {"ZBL": -0.4, "Kr–C": 1.5, "Molière": 2.5}, "of_the_methods_but_Hartree–Fock": {"spread_in_%_of_r²SCAN's_distance": 0.2, "against_ZBL": "all stop the atoms farther apart"}}]}, "momentum_transfer_cross_section": {"about": "The classical scattering integral of 1 − cos θ over the impact area, at that energy in the centre-of-mass frame, by our own quadrature. A calculated curve counts only where it's positive, so the pair's attraction is left out. The nuclear stopping is the energy that the moving atom loses to one at rest, integrated over the impact area, and so is that area times half its loss in a head-on collision. It's for the elements' mean masses, and leaves out electronic stopping.", "values": [{"energy_eV": 100, "area_Å²": {"r²SCAN": 2.89, "LDA": 2.86, "PBE0": 2.89, "ωB97M-V": 2.9, "Hartree–Fock": 2.9, "MP2": 2.9, "CCSD(T)": 2.89, "ZBL": 3.51, "Kr–C": 3.68, "Molière": 4.27}, "formulas'_errors_in_%_of_r²SCAN's_area": {"ZBL": 21.6, "Kr–C": 27.4, "Molière": 48.2}, "nuclear_stopping": {"P on Cu": {"energy_in_the_laboratory_eV": 149, "eV_Å²": {"r²SCAN": 189.0, "ZBL": 230.0}}, "Cu on P": {"energy_in_the_laboratory_eV": 305, "eV_Å²": {"r²SCAN": 388.0, "ZBL": 472.0}}}}, {"energy_eV": 300, "area_Å²": {"r²SCAN": 1.76, "LDA": 1.75, "PBE0": 1.76, "ωB97M-V": 1.76, "Hartree–Fock": 1.76, "MP2": 1.76, "CCSD(T)": 1.76, "ZBL": 1.96, "Kr–C": 2.06, "Molière": 2.45}, "formulas'_errors_in_%_of_r²SCAN's_area": {"ZBL": 11.4, "Kr–C": 17.1, "Molière": 38.9}, "nuclear_stopping": {"P on Cu": {"energy_in_the_laboratory_eV": 446, "eV_Å²": {"r²SCAN": 346.0, "ZBL": 386.0}}, "Cu on P": {"energy_in_the_laboratory_eV": 915, "eV_Å²": {"r²SCAN": 710.0, "ZBL": 791.0}}}}, {"energy_eV": 1000, "area_Å²": {"r²SCAN": 0.91, "LDA": 0.906, "PBE0": 0.91, "ωB97M-V": 0.911, "Hartree–Fock": 0.911, "MP2": 0.912, "CCSD(T)": 0.911, "ZBL": 0.938, "Kr–C": 0.987, "Molière": 1.14}, "formulas'_errors_in_%_of_r²SCAN's_area": {"ZBL": 3.1, "Kr–C": 8.4, "Molière": 25.3}, "nuclear_stopping": {"P on Cu": {"energy_in_the_laboratory_eV": 1487, "eV_Å²": {"r²SCAN": 597.0, "ZBL": 615.0}}, "Cu on P": {"energy_in_the_laboratory_eV": 3052, "eV_Å²": {"r²SCAN": 1220.0, "ZBL": 1260.0}}}}, {"energy_eV": 3000, "area_Å²": {"r²SCAN": 0.426, "LDA": 0.424, "PBE0": 0.426, "ωB97M-V": 0.426, "Hartree–Fock": 0.426, "MP2": 0.426, "CCSD(T)": 0.426, "ZBL": 0.429, "Kr–C": 0.449, "Molière": 0.481}, "formulas'_errors_in_%_of_r²SCAN's_area": {"ZBL": 0.9, "Kr–C": 5.5, "Molière": 13.0}, "nuclear_stopping": {"P on Cu": {"energy_in_the_laboratory_eV": 4462, "eV_Å²": {"r²SCAN": 837.0, "ZBL": 844.0}}, "Cu on P": {"energy_in_the_laboratory_eV": 9155, "eV_Å²": {"r²SCAN": 1720.0, "ZBL": 1730.0}}}}]}, "electronic_states": {"about": "In r²SCAN. The screening is the energy as a share of the bare nuclei's repulsion. The spin is the excess of electrons with one spin over those with the other, or 2S. Where S² is well over S(S + 1), the determinant mixes several spin states, and its spin needn't be the true ground state's. Other methods' spins are given where their lowest configuration's differs. A dipole is positive if the second atom's end is. The next configuration's energy is over the lowest's, and is given only where one that was run lies within 1 eV. It has to differ in its numbers of σ, π, δ or φ electrons, or of doubly filled orbitals.", "values": [{"distance_Å": 0.2, "screening": 0.265, "electrons": "20 σ, 20 π, 4 δ", "spin": 0, "S²": 0.93, "highest_filled_level_eV": -4.08, "dipole_D": 0.23, "starts_tried": 11}, {"distance_Å": 0.25, "screening": 0.207, "electrons": "20 σ, 20 π, 4 δ", "spin": 0, "S²": 0.0, "highest_filled_level_eV": -4.75, "dipole_D": -5.42, "starts_tried": 8}, {"distance_Å": 0.3, "screening": 0.163, "electrons": "20 σ, 20 π, 4 δ", "spin": 0, "S²": 0.88, "highest_filled_level_eV": -4.25, "dipole_D": -3.87, "spin_in_other_methods": {"Hartree–Fock": 2}, "next_configuration_eV": 0.66, "starts_tried": 15}, {"distance_Å": 0.35, "screening": 0.128, "electrons": "20 σ, 20 π, 4 δ", "spin": 0, "S²": 0.0, "highest_filled_level_eV": -3.49, "dipole_D": 0.47, "starts_tried": 10}, {"distance_Å": 0.4, "screening": 0.101, "electrons": "20 σ, 20 π, 4 δ", "spin": 0, "S²": 0.0, "highest_filled_level_eV": -6.41, "dipole_D": 0.38, "starts_tried": 6}, {"distance_Å": 0.45, "screening": 0.0815, "electrons": "20 σ, 20 π, 4 δ", "spin": 0, "S²": 0.0, "highest_filled_level_eV": -6.34, "dipole_D": 0.64, "starts_tried": 5}, {"distance_Å": 0.5, "screening": 0.0669, "electrons": "20 σ, 20 π, 4 δ", "spin": 0, "S²": 0.0, "highest_filled_level_eV": -6.46, "dipole_D": 1.09, "starts_tried": 6}, {"distance_Å": 0.6, "screening": 0.0465, "electrons": "20 σ, 20 π, 4 δ", "spin": 0, "S²": 0.55, "highest_filled_level_eV": -6.51, "dipole_D": 2.26, "next_configuration_eV": 0.67, "starts_tried": 8}, {"distance_Å": 0.7, "screening": 0.0307, "electrons": "20 σ, 20 π, 4 δ", "spin": 0, "S²": 0.0, "highest_filled_level_eV": -6.42, "dipole_D": 4.07, "spin_in_other_methods": {"Hartree–Fock": 2}, "next_configuration_eV": 0.17, "starts_tried": 10}, {"distance_Å": 0.8, "screening": 0.0199, "electrons": "21 σ, 19 π, 4 δ", "spin": 2, "S²": 2.01, "highest_filled_level_eV": -6.22, "dipole_D": 0.59, "spin_in_other_methods": {"LDA": 0, "ωB97M-V": 0, "MP2": 0, "CCSD(T)": 0}, "next_configuration_eV": 0.22, "starts_tried": 11}, {"distance_Å": 0.9, "screening": 0.0131, "electrons": "21 σ, 19 π, 4 δ", "spin": 2, "S²": 2.01, "highest_filled_level_eV": -5.74, "dipole_D": 0.55, "next_configuration_eV": 0.63, "starts_tried": 11}, {"distance_Å": 1.0, "screening": 0.00889, "electrons": "21 σ, 19 π, 4 δ", "spin": 2, "S²": 2.01, "highest_filled_level_eV": -5.36, "dipole_D": 0.76, "next_configuration_eV": 0.38, "starts_tried": 11}, {"distance_Å": 1.1, "screening": 0.00608, "electrons": "22 σ, 18 π, 4 δ", "spin": 2, "S²": 2.01, "highest_filled_level_eV": -5.49, "dipole_D": 0.3, "next_configuration_eV": 0.15, "starts_tried": 13}, {"distance_Å": 1.2, "screening": 0.00408, "electrons": "22 σ, 18 π, 4 δ", "spin": 2, "S²": 2.01, "highest_filled_level_eV": -5.66, "dipole_D": 0.78, "next_configuration_eV": 0.57, "starts_tried": 11}, {"distance_Å": 1.3, "screening": 0.00262, "electrons": "22 σ, 18 π, 4 δ", "spin": 2, "S²": 2.01, "highest_filled_level_eV": -5.8, "dipole_D": 1.2, "next_configuration_eV": 0.9, "starts_tried": 11}, {"distance_Å": 1.4, "screening": 0.00154, "electrons": "22 σ, 18 π, 4 δ", "spin": 2, "S²": 2.01, "highest_filled_level_eV": -5.9, "dipole_D": 1.58, "starts_tried": 13}, {"distance_Å": 1.5, "screening": 0.000747, "electrons": "22 σ, 18 π, 4 δ", "spin": 2, "S²": 2.01, "highest_filled_level_eV": -5.84, "dipole_D": 1.9, "starts_tried": 13}, {"distance_Å": 1.6, "screening": 0.000167, "electrons": "22 σ, 18 π, 4 δ", "spin": 2, "S²": 2.01, "highest_filled_level_eV": -5.75, "dipole_D": 2.15, "starts_tried": 14}, {"distance_Å": 1.8, "screening": -0.000523, "electrons": "22 σ, 18 π, 4 δ", "spin": 2, "S²": 2.01, "highest_filled_level_eV": -5.65, "dipole_D": 2.49, "starts_tried": 17}, {"distance_Å": 2.0, "screening": -0.00081, "electrons": "22 σ, 18 π, 4 δ", "spin": 2, "S²": 2.01, "highest_filled_level_eV": -5.62, "dipole_D": 2.64, "starts_tried": 17}]}, "convergence_with_the_basis": [{"distance_Å": 0.3, "r²SCAN_eV": {"double_zeta": 3439.2, "triple_zeta": 3395.9, "quadruple_zeta": 3393.1}, "triple_over_quadruple_in_%": 0.1}, {"distance_Å": 0.7, "r²SCAN_eV": {"double_zeta": 277.5, "triple_zeta": 274.9, "quadruple_zeta": 274.7}, "triple_over_quadruple_in_%": 0.1}, {"distance_Å": 1.1, "r²SCAN_eV": {"double_zeta": 35.32, "triple_zeta": 34.62, "quadruple_zeta": 34.53}, "triple_over_quadruple_in_%": 0.3}, {"distance_Å": 1.5, "r²SCAN_eV": {"double_zeta": 3.382, "triple_zeta": 3.118, "quadruple_zeta": 3.086}, "triple_over_quadruple_in_%": 1.1}], "against_VASP": {"about": "How close VASP's PAW files can come. These are other runs than those above: r²SCAN without spin and with Fermi smearing of 0.3 eV, for the pair and its atoms, so that both codes treat spin and occupations alike. The values are free energies. VASP had its PBE-made files, a cubic box of 11 Å and the stated cutoff. Its error is against PySCF with all electrons, and includes those of its frozen cores, its overlapping spheres, its cutoff and its box, and that of PySCF's basis. The box's reached 3.5% in tests with Cs, at 3 eV. VASP's error is given as a percentage only where the all-electron repulsion is over 3 eV. A null is a run that didn't converge or finish, as VASP's may not where its spheres overlap far.", "values": [{"distance_Å": 0.8, "all_electrons_eV": 154.4, "VASP_eV": {"P and Cu at 400 eV": 90.16, "P and Cu_pv at 400 eV": 88.47, "P_h and Cu_sv_GW at 900 eV": 99.53}, "error_in_%": {"P and Cu at 400 eV": -41.6, "P and Cu_pv at 400 eV": -42.7, "P_h and Cu_sv_GW at 900 eV": -35.6}}, {"distance_Å": 0.9, "all_electrons_eV": 90.24, "VASP_eV": {"P and Cu at 400 eV": 59.59, "P and Cu_pv at 400 eV": 56.31, "P_h and Cu_sv_GW at 900 eV": 66.76}, "error_in_%": {"P and Cu at 400 eV": -34.0, "P and Cu_pv at 400 eV": -37.6, "P_h and Cu_sv_GW at 900 eV": -26.0}}, {"distance_Å": 1.0, "all_electrons_eV": 54.48, "VASP_eV": {"P and Cu at 400 eV": 41.15, "P and Cu_pv at 400 eV": 38.89, "P_h and Cu_sv_GW at 900 eV": 46.0}, "error_in_%": {"P and Cu at 400 eV": -24.5, "P and Cu_pv at 400 eV": -28.6, "P_h and Cu_sv_GW at 900 eV": -15.6}}, {"distance_Å": 1.1, "all_electrons_eV": 33.4, "VASP_eV": {"P and Cu at 400 eV": 28.79, "P and Cu_pv at 400 eV": 27.6, "P_h and Cu_sv_GW at 900 eV": 31.01}, "error_in_%": {"P and Cu at 400 eV": -13.8, "P and Cu_pv at 400 eV": -17.4, "P_h and Cu_sv_GW at 900 eV": -7.2}}, {"distance_Å": 1.2, "all_electrons_eV": 20.21, "VASP_eV": {"P and Cu at 400 eV": 19.38, "P and Cu_pv at 400 eV": 18.75, "P_h and Cu_sv_GW at 900 eV": 19.76}, "error_in_%": {"P and Cu at 400 eV": -4.1, "P and Cu_pv at 400 eV": -7.2, "P_h and Cu_sv_GW at 900 eV": -2.2}}, {"distance_Å": 1.3, "all_electrons_eV": 11.6, "VASP_eV": {"P and Cu at 400 eV": 11.89, "P and Cu_pv at 400 eV": 11.56, "P_h and Cu_sv_GW at 900 eV": 11.54}, "error_in_%": {"P and Cu at 400 eV": 2.5, "P and Cu_pv at 400 eV": -0.3, "P_h and Cu_sv_GW at 900 eV": -0.5}}, {"distance_Å": 1.4, "all_electrons_eV": 5.879, "VASP_eV": {"P and Cu at 400 eV": 6.225, "P and Cu_pv at 400 eV": 6.033, "P_h and Cu_sv_GW at 900 eV": 5.832}, "error_in_%": {"P and Cu at 400 eV": 5.9, "P and Cu_pv at 400 eV": 2.6, "P_h and Cu_sv_GW at 900 eV": -0.8}}, {"distance_Å": 1.5, "all_electrons_eV": 2.097, "VASP_eV": {"P and Cu at 400 eV": 2.287, "P and Cu_pv at 400 eV": 2.168, "P_h and Cu_sv_GW at 900 eV": 2.04}}, {"distance_Å": 1.6, "all_electrons_eV": -0.352, "VASP_eV": {"P and Cu at 400 eV": -0.282, "P and Cu_pv at 400 eV": -0.36, "P_h and Cu_sv_GW at 900 eV": -0.402}}, {"distance_Å": 1.8, "all_electrons_eV": -2.774, "VASP_eV": {"P and Cu at 400 eV": -2.766, "P and Cu_pv at 400 eV": -2.8, "P_h and Cu_sv_GW at 900 eV": -2.807}}, {"distance_Å": 2.0, "all_electrons_eV": -3.424, "VASP_eV": {"P and Cu at 400 eV": -3.418, "P and Cu_pv at 400 eV": -3.439, "P_h and Cu_sv_GW at 900 eV": -3.445}}]}, "run_times": ["a free atom's levels in PySCF, in r²SCAN and then Hartree–Fock, to choose its frozen core, 2 runs (1 atoms): 3 s each on 16 vCPUs (AMD EPYC).", "all-electron runs of a free atom in PySCF: a search of its configurations in r²SCAN, and then LDA, PBE0, ωB97M-V, Hartree–Fock, MP2 and CCSD(T), 2 runs (1 atoms): 10 to 32 s each on 16 vCPUs (AMD EPYC).", "all-electron runs of the pair at each distance in PySCF: a search of its configurations in r²SCAN, and then LDA, PBE0, ωB97M-V, Hartree–Fock, MP2 and CCSD(T) (2 atoms): 3,189 s on 16 vCPUs (AMD EPYC).", "a search of the pair's configurations, in all-electron Hartree–Fock in PySCF (2 atoms): 362 s on 16 vCPUs (AMD EPYC).", "all-electron runs of a free atom in PySCF, from each high-spin filling of its s and d orbitals: r²SCAN, LDA, PBE0, ωB97M-V, Hartree–Fock, MP2 and CCSD(T) (1 atoms): 25 s on 16 vCPUs (Intel Xeon).", "a wider search of the pair's configurations, in all-electron r²SCAN in PySCF (2 atoms): 301 s on 16 vCPUs (AMD EPYC).", "all-electron r²SCAN single points without spin in PySCF, of the pair and its atoms (2 atoms): 91 s on 16 vCPUs (AMD EPYC)."]}